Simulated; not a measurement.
{"formula": "NaTaN2", "space_group": "R-3m", "property": "dielectric response", "method": {"name": "r²SCAN perturbation theory, at 0 K", "program": "dft", "known_error": "In our tests against measurements, in r²SCAN, electronic permittivities over 5, in transition metals' compounds, were typically 16% too high (12 crystals)."}, "notes": ["The indices and the reflectance, at normal incidence, hold well below the gap and above the vibrations, and the polarisability is by Clausius and Mossotti's relation. A single permittivity is a mean over directions, and the single index and the reflectance follow from the mean electronic permittivity. The principal indices are listed lowest first, and the birefringence is their spread.", "Tensors have x along a and y in the plane of a and b, and a Born tensor is that of the atom at its site's listed position, with a row for each direction of the field.", "The listed frequencies are harmonic, at Γ and transverse, with each degenerate set given once, and a negative one is imaginary. Stability away from Γ wasn't calculated.", "The values leave out spin–orbit coupling.", "The remaining notes are on the crystal's structure and ground state.", "The gap in r²SCAN is typically 20 to 30% too narrow, by our tests."], "caution": "Some of these results are doubtful; see the notes after them.", "values": {"static_permittivity": null, "electronic_permittivity": 7.75, "ionic_permittivity": null, "refractive_index": 2.78, "principal_refractive_indices": [1.999, 3.103, 3.103], "birefringence": 1.104, "reflectance_below_the_gap": 0.222, "electronic_polarisability_Å3_per_formula_unit": 7.86, "static_permittivity_tensor": null, "electronic_permittivity_tensor": [[9.63, 0, 0], [0, 9.63, 0], [0, 0, 4.0]], "born_charges_e": [{"site": "Na", "mean": 1.15, "tensor": [[0.91, 0, 0], [0, 0.91, 0], [0, 0, 1.63]]}, {"site": "Ta", "mean": 6.53, "tensor": [[8.73, 0, 0], [0, 8.73, 0], [0, 0, 2.15]]}, {"site": "N", "mean": -3.84, "tensor": [[-4.82, 0, 0], [0, -4.82, 0], [0, 0, -1.89]]}], "infrared_active_frequencies_cm-1": [-56, 196, 273, 495], "permittivity_that_each_adds": null, "other_optical_frequencies_cm-1": [552, 679], "highest_polar_longitudinal_frequency_cm-1": 646}, "structure": {"cell": {"a": 3.121, "c": 16.905}, "sites": [["Na", "3a", 0, 0, 0], ["Ta", "3b", 0, 0, 0.5], ["N", "6c", 0, 0, 0.231]], "relaxed_in": "r²SCAN", "starting_structure": "a calculated one from the Materials Project"}, "ground_state": {"method": "r²SCAN", "program": "dft", "energy_above_hull_meV_per_atom": 0, "magnetic_order": "none"}, "notes_on_the_results": {"notes": ["The static permittivity is too unsure to count as a result. A vibration at Γ is imaginary, at 56i cm⁻¹, so in r²SCAN the crystal would distort, unless zero-point motion or heat holds it. The ions' response holds only at a minimum. Moving the atoms along the vibration at 56i cm⁻¹ would lower the space group to Cm or C2, or further, depending on how its components are combined. From the electrons and the real vibrations alone, the static permittivity would be 46.3 in the plane of a and b and 8.54 along c, with a mean of 33.7. That leaves out a polar vibration that came out imaginary or at zero, so a real crystal's value may be far higher for a field along that vibration's dipole.", "The lowest optical vibration's kinetic energy is 54% N, 24% Na and 22% Ta, and the highest one's 100% N.", "The structure's symmetry forbids piezoelectricity.", "The remaining notes are on the crystal's structure and ground state.", "Learned potentials relaxed some other structures of this formula and put them higher, and DFT didn't calculate them, so one may still be lower."]}, "run_times": {"this_property": ["r²SCAN DFPT Γ-point phonons, permittivity and Born charges with their ground state (4 atoms, 432 k-points, 1,372-point k-mesh for the density and further k-points of its own for the field's response): 38 s on 4 vCPUs (Intel Xeon 6975P-C)."]}}